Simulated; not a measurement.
{"formula": "CaTi2O5", "space_group": "Pbam", "property": "electric field gradients and quadrupole couplings", "method": {"name": "r²SCAN", "program": "dft", "known_error": "In our tests on 74 crystals, 83 quadrupole couplings of various elements lay typically 10% from the measured ones, and within 25% four times in five, though small ones can be far off."}, "notes": ["The gradients are for atoms at rest. Vzz is the tensor's principal value of largest size. A coupling is the size of eQVzz/h, for the isotope's tabulated quadrupole moment Q (Stone, IAEA, INDC(NDS)-0833, 2021). A site's number counts its element's sites in the structure's order.", "The remaining notes are on the crystal's structure and ground state.", "In a wide-gap oxide of Ti, V, Nb, Ta, Mo or W, the gap in r²SCAN is typically 0 to 15% below the measured edge of absorption, by our tests."], "values": {"sites": {"Ca": {"Vzz_1e21_V_per_m2": -1.58, "asymmetry": 0.46, "isotope": "43Ca", "quadrupole_coupling_size_MHz": 1.56, "highest_NQR_line_MHz": 0.327}, "Ti1": {"Vzz_1e21_V_per_m2": -3.7, "asymmetry": 0.67, "Vzz_axis": "towards a neighbouring O", "isotope": "49Ti", "quadrupole_coupling_size_MHz": 22.1, "highest_NQR_line_MHz": 4.51}, "Ti2": {"Vzz_1e21_V_per_m2": 6.05, "asymmetry": 0.02, "Vzz_axis": "towards a neighbouring O", "isotope": "49Ti", "quadrupole_coupling_size_MHz": 36.1, "highest_NQR_line_MHz": 7.75}, "O1": {"Vzz_1e21_V_per_m2": -1.45, "asymmetry": 0.45, "isotope": "17O", "quadrupole_coupling_size_MHz": 0.896, "highest_NQR_line_MHz": 0.259}, "O2": {"Vzz_1e21_V_per_m2": -1.11, "asymmetry": 0.36, "isotope": "17O", "quadrupole_coupling_size_MHz": 0.688, "highest_NQR_line_MHz": 0.201}, "O3": {"Vzz_1e21_V_per_m2": -3.35, "asymmetry": 0.51, "isotope": "17O", "quadrupole_coupling_size_MHz": 2.07, "highest_NQR_line_MHz": 0.593}, "O4": {"Vzz_1e21_V_per_m2": -1.26, "asymmetry": 0.59, "isotope": "17O", "quadrupole_coupling_size_MHz": 0.781, "highest_NQR_line_MHz": 0.221}}}, "structure": {"cell": {"a": 7.559, "b": 8.531, "c": 5.854}, "sites": [["Ca", "4g", 0.1362, 0.3353, 0], ["Ti", "4e", 0, 0, 0.2407], ["Ti", "4h", 0.1152, 0.6424, 0.5], ["O", "4f", 0, 0.5, 0.2871], ["O", "4g", 0.1566, 0.0564, 0], ["O", "4h", 0.1585, 0.0742, 0.5], ["O", "8i", 0.1046, 0.7946, 0.2606]], "relaxed_in": "r²SCAN", "starting_structure": "a guess, made by putting other elements into another crystal's structure, and relaxing or resizing it with learned potentials"}, "ground_state": {"method": "r²SCAN", "program": "dft", "energy_above_hull_meV_per_atom": 0, "magnetic_order": "none"}, "run_times": {"this_property": ["r²SCAN single point with electric field gradients (32 atoms, 120 k-points): 11 s on 16 vCPUs (AMD EPYC)."]}}